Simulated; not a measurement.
{"formula": "(H3O)2UF6", "space_group": "C2/m", "property": "effective masses", "method": {"name": "r²SCAN+rVV10 without spin–orbit coupling or phonons, as the bare bands' conductivity masses, averaged over each edge's carriers at 300 K", "program": "The DFT code and BoltzTraP2 26.3.1"}, "notes": ["A carrier's mass is the harmonic mean over directions.", "The distance to the next band is the least at one k-point, among the states within 0.1 eV of the edge.", "A density-of-states mass is that of one band with both spins which would hold as many carriers.", "The moments are held in their order, which a real crystal may have lost at 300 K. Another order, even of nearly the same energy, can halve or double a heavy mass.", "Values are capped at 50 mₑ. A heavier mass is only rough, and the interpolation's noise can make it far too light.", "In reality an actinide's 5f bands are much changed by spin–orbit coupling and by correlation, which are left out, so the figures for any edge that is made of them are only a rough guide.", "Coordinates of k are in the reciprocal axes of the conventional cell.", "The remaining notes are on the crystal's structure and ground state.", "A partly filled 5f shell has several states in r²SCAN, and a calculation can end in one that is up to 0.1 eV per atom above the lowest, with another gap and another ranking of the magnetic orders. An order of the 5f electrons can distort a crystal far more here than it really does: in our tests it strained a cubic one by 3.5%.", "The ground state's moments on uranium are the spins alone, without the orbital moments that spin–orbit coupling brings. The real moments on uranium, and their order, may be quite different, or they may vanish.", "r²SCAN puts the filled 5f levels of uranium too high and the empty ones too low, so the real gap may be much wider than r²SCAN's, as it was by 1.5 to 2 eV in our tests of three dioxides.", "With spin–orbit coupling a gap in r²SCAN+rVV10 is usually too narrow, so it needn't be nearer the real one than the gap without.", "r²SCAN+rVV10 can choose the wrong magnetic order, or give one to a crystal that really has none."], "caution": "Some of these results are doubtful; see the notes after them.", "structure": {"cell": {"a": 11.178, "b": 6.639, "c": 4.736, "beta": 106.59}, "sites": [["U", "2a", 0, 0, 0], ["O", "4i", 0.3681, 0, 0.3134], ["H", "4i", 0.2894, 0, 0.1402], ["H", "8j", 0.1253, 0.3779, 0.5549], ["F", "4i", 0.1783, 0, 0.8907], ["F", "8j", 0.094, 0.2234, 0.3231]], "relaxed_in": "r²SCAN+rVV10", "starting_structure": "a calculated one, made by putting other elements into a structure from the Materials Project or the Crystallography Open Database and relaxing it with the learned potential PET-OMat"}, "values": {"electron_mass_mₑ": "over 50", "electron_masses_by_direction_mₑ": {"along b": "over 50", "at 32° from the normal to the ab plane": "over 50", "at 13° from [10−1]": "over 50"}, "electron_density_of_states_mass_mₑ": 26, "effective_density_of_conduction_states_at_300_K_per_cm3": 3.4e+21, "conduction_bottom_at": "zone-boundary point k = (1, 0, −0.5)", "distance_to_the_next_conduction_band_of_its_spin_eV": 0.02, "distance_to_the_conduction_bottom_of_the_other_spin_eV": 0.6, "hole_mass_mₑ": "over 50", "hole_masses_by_direction_mₑ": {"along c": "over 50", "along b": "over 50", "normal to the bc plane": "over 50"}, "hole_density_of_states_mass_mₑ": 28, "effective_density_of_valence_states_at_300_K_per_cm3": 3.6e+21, "valence_top_at": "zone-boundary point k = (1, 0, 0)", "distance_to_the_next_valence_band_of_its_spin_eV": 0.14, "distance_to_the_valence_top_of_the_other_spin_eV": "over 3"}, "ground_state": {"method": "r²SCAN+rVV10", "program": "dft", "energy_above_hull_meV_per_atom": 60, "magnetic_order": "ferromagnetic", "kind_of_order_is_decided_in_this_method": false}, "notes_on_the_results": {"notes": ["Electrons, whose edge lies at the zone-boundary point k = (1, 0, −0.5): 140 mₑ along b, 320 at 32° from the normal to the ab plane and 930 at 13° from [10−1], with a harmonic mean of 260. Their density-of-states mass, that of one band with both spins which would hold as many carriers as all their valleys do, is 26.4 mₑ. At the edge's own wavevector, the next band of its spin lies 0.07 eV higher. Among the states within 0.1 eV of the edge, that vertical distance falls to about 0.02 eV. The other spin's edge lies about 0.60 eV higher.", "Holes, whose edge lies at the zone-boundary point k = (1, 0, 0): 330 mₑ along c, 1300 along b and 3500 normal to the bc plane, with a harmonic mean of 730. Their density-of-states mass, that of one band with both spins which would hold as many carriers as all their valleys do, is 27.6 mₑ. At the edge's own wavevector, the next band of its spin lies 0.17 eV lower. Among the states within 0.1 eV of the edge, that vertical distance falls to about 0.14 eV. The other spin's edge lies about 4.44 eV lower.", "The gap of these bands, 1.42 eV, is well under HSE06's, 3.70, so their edges may be other states than the real ones, or have other shapes.", "The remaining notes are on the crystal's structure and ground state.", "The crystal's relaxation began in space group P-3m1 with 15 atoms in the primitive cell, and didn't keep that symmetry.", "The magnetic order is undecided, since the lowest states are too close to rank with confidence."], "on_the_method": {"known_error": "We have no test on magnets or on crystals of molecules or on bands as narrow as its electrons' and holes', whose masses depend strongly on the functional, and whose real carriers often hop as small polarons."}}, "run_times": {"this_property": ["r²SCAN+rVV10 single point with band energies, 4 runs (15 atoms, 252 k-points, spin-polarised): from 39 s (bands at 40 k-points) to 57 s (bands at 320 k-points) on 16 vCPUs (Intel Xeon), summing to 3.1 min.", "BoltzTraP2, band interpolation and Boltzmann transport (15 atoms, 5 bands, 114 irreducible k-points): 6 s on 4 vCPUs (Intel Xeon).", "Together these used 49 vCPU-minutes."]}}